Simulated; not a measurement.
{"formula": "HfC", "space_group": "Fm-3m", "property": "relaxed structure and ground state", "method": {"name": "OFR2", "program": "VASP 6.6.1", "in_general": "The crystal is relaxed with density functional theory in VASP, a plane-wave PAW code, using OFR2, a meta-GGA functional that takes the density's Laplacian in place of the orbitals' kinetic energy, with spin. DFT starts from a learned potential's guess (PET-MAD or PET-OMat) where that lies near the starting structure, and from the starting structure too where the guess goes far. A few collinear magnetic orders are tried wherever a moment survives, and the relaxation keeps the starting symmetry unless such an order lowers it. All this is at 0 K, for perfectly ordered crystals, without zero-point energy, spin–orbit coupling, a Hubbard U or long-range dispersion forces. VASP gives the energies, forces and stresses, and our own optimiser moves the atoms and the cell, with the stress corrected for the finite cutoff. In our tests 14 of 17 magnets with up to four atoms gave a result, for 4 to 38 core-hours each, and most larger ones hadn't after three hours on 16 CPUs. Its stress missed its energy's slope by enough to move the volumes of elemental H, Mn and Fe by 4 to 5%, and its forces on Zr were noisy by up to 0.08 eV/Å. Two elements that it doesn't take here converged in it to energies that seem too low by over 0.1 eV per atom, and a compound could do the same.", "caveats": ["In our tests this functional took one or more elements, which it isn't run on, to energies that seem too low by over 0.1 eV per atom. A compound could do the same."]}, "values": {"volume_Å3_per_atom": 12.42, "density_g_per_cm3": 12.73, "formation_energy_eV_per_atom": -1.074, "band_gap_eV": 0.0, "magnetic_order": "none"}, "structure": {"cell": {"a": 4.632}, "sites": [["Hf", "4a", 0, 0, 0], ["C", "4b", 0.5, 0.5, 0.5]], "relaxed_in": "OFR2", "starting_structure": "a calculated one from the Materials Project", "before_relaxation": {"space_group": "Fm-3m", "cell": {"a": 4.634}, "sites": [["Hf", "4a", 0, 0, 0], ["C", "4b", 0.5, 0.5, 0.5]]}}, "notes_on_the_results": {"notes": ["Relaxed HfC: space group Fm-3m, 2 atoms in the primitive cell, 12.42 Å³ per atom, 12.73 g/cm³", "Neighbours: Hf has 6 C at 2.32 Å and 12 Hf at 3.28 Å [HfC₆ octahedron]. C has 6 Hf at 2.32 Å.", "Formation energy: −1.074 eV per atom, from hcp Hf (space group P6_3/mmc) and graphite (space group P6_3/mmc).", "Magnetism: no moments. No lower state came from starting with parallel spins.", "Band gap (OFR2): none, so it is a metal. Its electrons could fill whole bands, but these overlap the next by at least 1.46 eV. The density of states at the Fermi level, averaged over about 0.1 eV, is 0.13 per eV per atom."]}, "run_times": {"this_calculation": ["VASP, OFR2 single point, 3 runs (2 atoms, light settings): from 18 s (6×6×6 k-mesh, spin-polarised) to 24 s (12×12×12 k-mesh, spin-polarised) on 4 vCPUs, summing to 62 s.", "The learned potential PET-OMat, finite-difference Hessian to precondition DFT's relaxation, 2 runs (2 atoms): 9 to 10 s each on 4 vCPUs.", "VASP, OFR2 relaxation, 2 runs (2 atoms, 3 steps): 55 s (12×12×12 k-mesh) and 78 s (16×16×16 k-mesh) on 4 vCPUs.", "VASP, OFR2 single point with band energies (2 atoms, 12×12×12 k-mesh, bands at 145 k-points): 32 s on 4 vCPUs (Intel Xeon).", "Together these used 16 vCPU-minutes."]}}